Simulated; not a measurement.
{"formula": "GeO2", "space_group": "P3_121", "property": "point defect", "of": {"defect": "Cr on Ge's site"}, "method": {"name": "HSE06 supercell at one k-point, with the atoms relaxed from where r²SCAN left them after a search in PBEsol, and corrected for its size, with r²SCAN's changes of energy in a larger supercell of 162 atoms", "program": "VASP 6.6.1, with our DFT code for the band gap and the permittivities, and pydefect 0.10.1 for the correction", "known_error": "Twelve levels of V to Ni in five semiconductors, none an oxide or halide, lay 0.2 eV too near the valence band on average and up to 0.75; those tests had no larger supercell and no relaxation in the hybrid."}, "notes": ["Charges from +2 to −2 were calculated, in a supercell of 72 atoms whose images lie 10.0 Å apart. There, at one mean-value k-point, away from Γ, VASP relaxed 24 defect structures with PBEsol, and then, with r²SCAN, the best at each charge that the defect held. A relaxation stops, often at its first step in the second functional, once it is predicted to gain under 4 meV more in the first or 8 meV in the second, and that gain is counted. One that runs out of steps may have up to 50 meV left. The size correction (after Kumagai and Oba) uses a static permittivity of 5.9 to 6.0 by axis.", "Where Cr has a partly filled d or f shell, its levels are less sure, since its starting structures and spins are r²SCAN's, and a hybrid too can misplace such a shell.", "Only the nearest neighbours are listed, so longer bonds may be left out.", "The remaining notes are on the crystal's structure and ground state.", "A real form can lie above another if it is made at high pressure or temperature. DFT can also misrank two forms, as r²SCAN puts rutile above anatase, and hcp Co above bcc.", "The gap in r²SCAN is typically 20 to 30% too narrow, by our tests."], "caution": "Some of these results are doubtful; see the notes after them.", "structure": {"cell": {"a": 4.988, "c": 5.676}, "sites": [["Ge", "3a", 0.4511, 0, "1/3"], ["O", "6c", 0.093, 0.6969, 0.4233]], "relaxed_in": "r²SCAN", "starting_structure": "a measured one from the Crystallography Open Database"}, "values": {"host_band_gap_eV": 5.59, "stable_charges": [2, 1, 0, -1], "transition_levels": [{"charges": "+2/+1", "above_valence_band_eV": 0.92, "below_conduction_band_eV": 4.68}, {"charges": "+1/0", "above_valence_band_eV": 2.11, "below_conduction_band_eV": 3.48}, {"charges": "0/-1", "above_valence_band_eV": 4.66, "below_conduction_band_eV": 0.93}], "capture_of_a_carrier": {"charge_before": 1, "captures": "electron", "zero_phonon_line_eV": 3.48, "relaxation_energy_eV": 1.04, "mean_phonon_energy_meV": 109, "huang_rhys_factor": 9.5, "classical_barrier_to_nonradiative_capture_eV": 1.43, "emission_peak_if_radiative_eV": 2.44, "emission_width_at_300_K_eV": 0.81}}, "ground_state": {"method": "r²SCAN", "program": "our DFT code", "energy_above_hull_meV_per_atom": 58, "magnetic_order": "none"}, "notes_on_the_results": {"notes": ["VASP then relaxed the perfect cell and four of the defect's structures in HSE06, on the same lattice. The perfect cell's atoms moved by up to 0.02 Å, which gained 0.11 eV, and the defect's structures were given the same moves beforehand. The valence-band top is the perfect cell's highest level, moved by r²SCAN's step from its k-point to the true top. The gap of 5.59 eV is HSE06's by our DFT code on r²SCAN's structure, plus the 0.13 eV by which relaxing widened it at the cell's k-point.", "With r²SCAN, VASP also relaxed the states that are stable or nearly so in a larger supercell, of 162 atoms whose images lie 14.3 Å apart, and corrected them likewise. That changed their energies by +0.04 eV at +2, +0.01 eV at +1, 0.00 eV at 0 and −0.01 eV at −1. HSE06 wasn't run in that cell, and its energies at those charges are given the same changes.", "As the Fermi level rises through the gap, the defect's charge goes from +2 to +1, then 0, then −1. (+2/+1) lies 0.92 eV above the valence-band top and 4.68 eV below the conduction-band bottom. (+1/0) lies 2.11 eV above the valence-band top and 3.48 eV below the conduction-band bottom. (0/−1) lies 4.66 eV above the valence-band top and 0.93 eV below the conduction-band bottom.", "Counting from the valence-band top, the study from r²SCAN's energies, in HSE06's gap of 5.46 eV on r²SCAN's structure, has (+2/+1) at 1.38 eV; (+1/0) at 2.57 eV; (0/−1) at 4.94 eV.", "At a charge of +2, it has 4 O at 1.63 Å, where Ge had 4 O at 1.74 Å. At a charge of +1, with one unpaired electron and 93% of the atoms' spin on one Cr, it has 4 O at 1.68 Å, where Ge had 4 O at 1.74 Å. At a charge of 0, with two unpaired electrons and 94% of the atoms' spin on one Cr, it has 4 O at 1.75 Å, where Ge had 4 O at 1.74 Å. At a charge of −1, with three unpaired electrons and 96% of the atoms' spin on one Cr, it has 4 O at 1.85 Å, where Ge had 4 O at 1.74 Å.", "The defect's own relaxation in HSE06 gained 0.02 eV at +2, 0.01 eV at +1, 0.00 eV at 0 and 0.02 eV at −1.", "At a charge of +1 the defect can capture an electron from the conduction-band bottom, which frees 3.48 eV. The atoms then move, by 1.8 amu^½ Å in mass-weighted distance, and give 1.04 eV to phonons, so the emission peaks at 2.44 eV. Of that relaxation, 0.33 eV is the correction for the cell's size, mostly for the ions' polarisation beyond it. The motion and its forces are only those within the cell. By the forces that set off that motion, the phonons' mean energy is 109 meV, and so the Huang–Rhys factor is 9.5. That makes the band 0.79 eV wide at half its height in the cold, and 0.81 eV at 300 K. The two states' parabolas cross 1.4 eV up, which is the classical barrier to capture without light. Any error in HSE06's gap passes into these energies. Stiff modes rule the phonons' mean energy, so the Huang–Rhys factor is a lower bound. This isn't the light of a transition within Cr's own d or f shells, which wasn't calculated. In our one test, HSE06 put the emission of C in GaN 0.6 eV too low.", "HSE06 often makes so wide a gap too narrow, by a few tenths of an eV or, in the widest, by over 2 eV, so levels may lie further from one edge or both than is given, and one just inside the true gap may be missed.", "The remaining notes are on the crystal's structure and ground state.", "The crystal lies 58 meV per atom above another structure of this formula, one from the Materials Project in space group P4_2/mnm."]}, "run_times": {"this_property": ["Our DFT code, r²SCAN single point (9 atoms, 100 k-points): 4 s on 4 vCPUs (AMD EPYC).", "Our DFT code, HSE06 single point with band energies (9 atoms, 4×4×4 k-mesh, bands at 3 k-points): 20 s on 16 vCPUs (AMD EPYC).", "Our DFT code, r²SCAN single point with band energies (9 atoms, 144 k-points, bands at 4 k-points): 5 s on 4 vCPUs (AMD EPYC).", "Our DFT code, r²SCAN DFPT Γ-point phonons, permittivity and Born charges with their ground state (9 atoms, 100 k-points, 100-point k-mesh for the density and further k-points of its own for the field's response): 9 s on 16 vCPUs (AMD EPYC).", "pydefect, finite-size charge corrections, 28 runs: 2 to 3 s each on 4 vCPUs, summing to 64 s.", "Its runs, timed or not, include those on the perfect crystal, and the semilocal search for the defect's structures."]}}